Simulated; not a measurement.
{"formula": "Ba2Cu2ThSe5", "space_group": "C2/m", "property": "band gap under pressure", "method": {"name": "r²SCAN+rVV10, from cells of slightly less and more volume with the shape and atoms relaxed, at 0 K", "program": "dft", "known_error": "In our tests of r²SCAN on nine mostly stiff crystals without moments, the gap's dE/d ln V was on average 1.0 eV from the measured one and its dE/dP 7 meV per GPa, though a soft crystal's error per GPa can be many times that."}, "notes": ["The slopes leave out spin–orbit coupling, which can change them.", "The remaining notes are on the crystal's structure and ground state.", "r²SCAN+rVV10 puts Cu's and Ag's filled d levels too high, so such a compound's gap is typically 0.6 to 1.1 eV too narrow, and can close."], "structure": {"cell": {"a": 14.08, "b": 4.255, "c": 9.734, "beta": 115.63}, "sites": [["Ba", "4i", 0.1753, 0, 0.6928], ["Cu", "4i", 0.4482, 0, 0.7084], ["Th", "2a", 0, 0, 0], ["Se", "2d", 0, 0.5, 0.5], ["Se", "4i", 0.149, 0, 0.3165], ["Se", "4i", 0.3807, 0, 0.0652]], "relaxed_in": "r²SCAN+rVV10", "starting_structure": "a calculated one from the Open Quantum Materials Database"}, "values": {"gap_slope_with_pressure_meV_per_GPa": -61.3, "gap_slope_with_log_volume_eV": 3.03, "least_direct_gap_slope_with_log_volume_eV": 2.49, "hydrostatic_bulk_modulus_GPa": 49.3}, "ground_state": {"method": "r²SCAN+rVV10", "program": "dft", "energy_above_hull_meV_per_atom": 0, "band_gap_eV": 0.85, "band_gap_with_spin_orbit_eV": 0.82, "magnetic_order": "none"}, "notes_on_the_results": {"notes": ["With 2% less and more volume (steps of 0.02 in ln V), and the shape and atoms relaxed, the pressure changes by +1.04 and −0.93 GPa, which is a bulk modulus of 49.3 GPa. Each 1% of volume changes a by 0.36%, b by 0.27% and c by 0.32%, and the angles too.", "The r²SCAN+rVV10 gap changes by −59 meV when squeezed and by +62 meV when stretched, so dE/d ln V is 3.03 eV and dE/dP is −61.3 meV per GPa.", "The least direct gap changes by −49 meV when squeezed and by +51 meV when stretched, so its dE/d ln V is 2.49 eV and its dE/dP is −50.5 meV per GPa."]}, "run_times": {"this_property": ["r²SCAN+rVV10 relaxation in a fixed cell, 7 runs (10 atoms, 144 k-points): from 15 s (2 steps) to 26 s (4 steps) on 16 vCPUs (AMD EPYC), summing to 2.4 min.", "r²SCAN+rVV10 single point with band energies, 3 runs (10 atoms, 108 k-points, bands at 59 k-points): 10 to 12 s each on 16 vCPUs (AMD EPYC), summing to 32 s.", "Together these used 47 vCPU-minutes."]}}